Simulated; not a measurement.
{"formula": "K2WCl6", "space_group": "C2/m", "property": "a calculation that gave no result", "of": {"calculation": "magnetocrystalline anisotropy", "settings": {"functional": "r2SCAN", "self-consistent": false}}, "method": {"name": "magnetocrystalline anisotropy, for the crystal as relaxed in r²SCAN+U+rVV10 (U = 3 eV on W)", "program": "dft"}, "notes": ["The remaining notes are on the crystal's structure and ground state.", "The magnetic orders were compared without spin–orbit coupling, which is strong on W, and can change which is lowest.", "r²SCAN+U+rVV10 can choose the wrong magnetic order, or give one to a crystal that really has none.", "With a U, an order of the d orbitals can distort a crystal far more than it really does."], "caution": "The crystal's structure or ground state is in some doubt; see the notes after the results.", "structure": {"cell": {"a": 11.805, "b": 6.932, "c": 7.177, "beta": 126.92}, "sites": [["K", "4i", 0.2476, 0, 0.7411], ["W", "2a", 0, 0, 0], ["Cl", "4i", 0.2487, 0, 0.299], ["Cl", "8j", 0.029, 0.2426, 0.7924]], "relaxed_in": "r²SCAN+U+rVV10 (U = 3 eV on W)", "starting_structure": "a calculated one from the Materials Project"}, "ground_state": {"method": "r²SCAN+U+rVV10", "program": "dft", "energy_above_hull_meV_per_atom": 0, "magnetic_order": "antiferromagnetic"}, "notes_on_the_results": {"notes": ["The anisotropy is not settled, since second variation couldn't be solved, and self-consistent runs alone aren't made for an order of so low a symmetry. The finest k-mesh has 32 points, with a smearing of 0.05 eV.", "The remaining notes are on the crystal's structure and ground state.", "The crystal's relaxation began in space group Fm-3m with 9 atoms in the primitive cell, and didn't keep that symmetry.", "The gap in r²SCAN+U+rVV10 may be too narrow, but a U on Mo or W can also open a gap in a crystal that is really a metal."]}, "run_times": {"this_calculation": ["r²SCAN single point with force-theorem magnetic anisotropy, stopped by an error (18 atoms, 24 k-points, spin-polarised): 45 s on 16 vCPUs (AMD EPYC).", "r²SCAN single point, 2 runs (18 atoms, spin-polarised): 27 s (24 k-points) and 41 s (32 k-points) on 16 vCPUs (AMD EPYC).", "pymatgen, Ewald sums of magnetic dipoles: 1 s on 4 vCPUs (AMD EPYC).", "Together these used 30 vCPU-minutes."]}}